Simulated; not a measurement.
{"material": "amorphous Mo₇₄Si₂₆", "nominal_atomic_percent": {"Mo": 74.0, "Si": 26.0}, "how_its_cells_were_made": "The learned potential PET-MAD-S 1.6 cooled 6 melts of about 100 atoms (starting temperature 2300 to 2700 K) at 25 to 29 K/ps, with its pressure corrected to DFT's, to 45% of their starting temperature, and then to 300 K in a few ps. VASP, in r²SCAN at one k-point, without spin, then relaxed each glass's atoms and volume at 0 K. So fast a quench leaves more disorder than a real glass has, and the composition may really crystallise or unmix.", "cell": "Number 2 of 6. One cell's values scatter about the glass's.", "atoms_in_the_cell": {"Mo": 74, "Si": 26}, "structure": {"method": "A learned potential's quench, relaxed in r²SCAN by VASP.", "cubic_cell_side_angstrom": 11.486, "positions_angstrom": {"Mo": [[1.89, 5.02, 6.55], [11.11, 1.4, 9.01], [8.59, 2.01, 8.11], [2.83, 5.62, 2.0], [7.3, 10.11, 8.59], [5.39, 10.63, 4.34], [5.06, 9.36, 1.44], [4.81, 3.83, 3.13], [0.87, 5.12, 11.2], [1.33, 7.78, 10.64], [9.18, 11.2, 6.93], [6.97, 7.12, 7.4], [5.48, 4.45, 0.68], [5.0, 7.93, 9.01], [0.19, 6.35, 8.33], [0.04, 3.2, 4.95], [1.51, 6.93, 3.93], [10.96, 9.41, 0.84], [9.52, 8.44, 7.56], [2.11, 8.84, 1.43], [3.73, 8.17, 3.45], [1.55, 2.27, 7.16], [1.46, 10.57, 10.32], [7.67, 9.23, 5.61], [0.31, 4.69, 2.77], [2.6, 9.03, 8.23], [0.31, 10.71, 6.82], [8.4, 2.45, 5.54], [9.92, 10.19, 9.61], [4.42, 11.03, 9.15], [9.2, 4.7, 4.53], [4.57, 2.35, 10.27], [6.98, 2.14, 2.66], [0.59, 8.04, 6.2], [9.88, 5.23, 1.17], [0.72, 9.54, 3.7], [10.27, 7.29, 10.58], [1.6, 0.82, 4.8], [2.47, 2.9, 1.21], [5.79, 2.84, 7.47], [6.43, 7.32, 0.19], [7.54, 5.54, 2.39], [3.71, 3.24, 5.68], [10.01, 7.27, 3.7], [4.03, 0.71, 6.5], [10.49, 4.01, 7.28], [8.78, 1.14, 10.49], [7.92, 5.57, 10.75], [5.53, 7.51, 5.11], [6.61, 0.29, 6.69], [4.77, 5.52, 7.06], [2.02, 1.91, 10.2], [5.33, 5.11, 9.57], [8.0, 0.07, 4.31], [9.21, 0.6, 1.54], [5.2, 9.47, 6.84], [9.37, 9.76, 2.82], [6.42, 0.42, 0.03], [9.47, 2.83, 2.91], [3.73, 1.31, 3.45], [3.17, 7.48, 6.3], [2.78, 6.07, 8.92], [9.95, 4.07, 9.95], [6.41, 4.59, 5.13], [3.83, 6.85, 11.43], [7.67, 4.5, 7.58], [2.8, 10.02, 5.47], [3.41, 0.05, 0.5], [10.54, 0.49, 4.26], [8.2, 9.7, 0.13], [1.13, 0.07, 1.72], [11.1, 2.74, 0.43], [7.03, 8.27, 2.92], [7.06, 3.2, 10.07]], "Si": [[3.43, 3.54, 8.32], [6.43, 1.0, 9.1], [3.74, 5.66, 4.58], [0.93, 3.93, 8.95], [0.44, 2.13, 2.74], [3.51, 9.23, 10.76], [10.18, 9.53, 5.24], [6.94, 10.86, 2.2], [3.13, 10.55, 2.94], [2.2, 0.17, 8.19], [9.22, 6.14, 8.49], [5.84, 1.94, 4.91], [4.89, 1.99, 1.27], [10.71, 1.58, 6.52], [0.21, 8.86, 8.67], [0.33, 7.01, 1.53], [8.32, 3.24, 0.7], [7.88, 6.71, 4.93], [11.04, 0.28, 11.28], [3.24, 4.42, 10.89], [7.94, 7.99, 9.68], [11.18, 5.81, 5.55], [8.91, 7.57, 1.32], [5.91, 9.62, 10.62], [5.2, 6.5, 2.31], [2.32, 3.57, 3.68]]}}, "density": {"method": "The volume that VASP's r²SCAN gave after the learned potential's quench.", "known_error": "Against 31 measured amorphous metals it was 3% high on average, and its root-mean-square error in a change was 9%.", "g_per_cm3": 8.58}, "resistivity": {"method": "Calculated by the Kubo–Greenwood formula, in r²SCAN without spin, by our plane-wave PAW DFT code, at 500 eV on a shifted 3×3×3 mesh. The formula's delta function is broadened to a half-width of 0.1 eV at 1/e of its height. The conductivity is averaged over the axes. The structure is VASP's relaxed one, with no thermal motion, so the temperature enters only by the Fermi function. Spin–orbit coupling, localisation beyond the cell, and a real sample's impurities, voids and surfaces are left out.", "known_error": "It narrowly missed our bar on 93 measured amorphous metals with under 40% of Mn, Fe and Co. It was about 10% low on average, and the root-mean-square error of the logarithm was 26% (32% among films), against 53% for one constant. By a split made afterwards, the 71 that are based on transition metals give 21% against 28%, with 83% of clearly different pairs in the right order, where our bar is 85%. All ten that measure over 300 µΩ cm came out at 0.4 to 0.7 of that. Only one of the 93 held nitrogen, and none was a boride or phosphide of an early transition metal.", "cautions": ["Some of these results are doubtful; see the notes after them."], "at_300_k_microohm_cm": 157.0, "at_other_broadenings_microohm_cm": {"0.05 eV": 170.0, "0.2 eV": 150.0, "0.4 eV": 142.0}, "notes_on_the_results": {"cautions": ["In this cell, the program found no broadening at which the conductivity is level at 300 K.", "Among the checked alloys that were calculated at 100 to 200 µΩ cm, one constant did as well as this method (22%), so a small difference from another such alloy may not be real."]}}, "density_of_states": {"method": "Our sums over the same levels, in r²SCAN without spin, by our plane-wave PAW DFT code, each broadened by exp(−x²/s²) with s = 0.15 eV, and counting both spins.", "known_error": "It wasn't checked against measurements. A measured Sommerfeld coefficient is larger than the bare one, by the electrons' coupling to vibrations and spins.", "at_the_fermi_level_per_ev_and_atom": 0.63}, "run_times": ["r²SCAN ground state and Kubo–Greenwood sums in our DFT code (100 atoms): 175 s on 16 vCPUs (AMD EPYC)."]}